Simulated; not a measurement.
{"material": "amorphous P₀.₈Ta₀.₂O₂.₅ on 4H-SiC", "family": "amorphous insulators on GaN and silicon carbide", "design": {"channel": "4H-SiC", "host": "P", "guest": "Ta", "share": 0.2, "nitrogen": 0}, "what": "one periodic stack of amorphous P₀.₈Ta₀.₂O₂.₅ and 4H-SiC(0001), with two interfaces", "formula": "Ta6C120H24O87P24Si120", "method": "Quenched from the melt with the learned potential PET-MAD, and partly relaxed in r²SCAN with the channel's inner planes held. The barriers use this stack's line-up, HSE06 edges for the channel, and dielectric-dependent PBE0 edges for the vibrating glass. The channel is two mirrored halves, whose backs are capped with hydrogen and face each other across a gap.", "check_against_measurements": {"summary": "Barriers for holes were compared with 18 photoemission values from three groups, mostly of simple oxides on GaN. A change of insulator within one group's values was 0.63 eV off, against 1.03 eV for predicting no change, but among the metal oxides alone it was hardly better than predicting no change. Barriers for electrons failed the same check (1.6 eV off, no better than no change), and oxynitrides, the interface's own dipole and the other properties are unchecked.", "properties": {"barrier for holes": {"bar": "missed, with an error in a change of 0.63 eV, where 0.5 was allowed and predicting no change gives 1.03", "least_change_taken_as_resolved": "0.65 eV"}}, "failed": {"barrier for electrons": "an error in a change of 1.63 eV, against a bar of 0.50 and 1.60 for predicting no change"}}, "known_limit": "Against 12 measured cases on GaN and SiC, ten of this method's conduction edges were within about 0.8 eV, as often high as low. MgO's was about 3 eV too low, and that of an oxide of Al and Ti 1.5 eV too high. So a change in the barrier for electrons between insulators was no better than predicting none.", "caveats": ["By our own rule, a cell is partly crystallised if its cations' strongest Bragg peak is over half a perfect crystal's. Glassy ones have 0.15 to 0.4 of it, and some lie between.", "The hybrid's gaps of these glasses can miss those of real films by about 2 eV either way. Silica's is 9.9 eV against a measured 8.9 (Afanas'ev and Stesmans, 2000), and MgO's barriers on GaN are 2.3 eV for holes and 0.1 for electrons, against a measured 1.2 and 2.8 (Supardan and colleagues, 2019)."], "quench_ps": 13.8, "partly_crystallised": false, "strongest_bragg_peak_of_the_cations": 0.289, "barriers_ev": {"electrons": 2.619, "holes": 1.604}, "r2scan_gap_at_one_k_point_ev": 0.161, "largest_force_left_ev_angstrom": 0.061, "structure_from_learned_potential": {"lattice_angstrom": [[9.228, 5.328, 0.0], [-9.228, 5.328, 0.0], [0.0, 0.0, 52.285]], "sites_fractional": [["Si", 0.0035, 0.5024, 0.5243], ["Si", 0.1693, 0.8334, 0.5219], ["Si", 0.0043, 0.0006, 0.5236], ["Si", 0.1692, 0.3414, 0.5242], ["Si", 0.3325, 0.6719, 0.5209], ["Si", 0.3332, 0.1687, 0.5255], ["Si", 0.5007, 0.5002, 0.523], ["Si", 0.6538, 0.8202, 0.5259], ["Si", 0.5064, 0.0058, 0.523], ["Si", 0.6678, 0.3312, 0.5238], ["Si", 0.8376, 0.6768, 0.5243], ["Si", 0.8316, 0.1672, 0.5233], ["C", 0.164, 0.6667, 0.5101], ["C", 0.3363, 0.0034, 0.5126], ["C", 0.1678, 0.1712, 0.5131], ["C", 0.3358, 0.5037, 0.5112], ["C", 0.5021, 0.8376, 0.5116], ["C", 0.5005, 0.3324, 0.5127], ["C", 0.668, 0.6665, 0.5119], ["C", 0.8296, 0.9945, 0.5147], ["C", 0.6692, 0.1692, 0.5103], ["C", 0.8345, 0.5043, 0.5142], ["C", 0.0034, 0.8359, 0.5111], ["C", 0.9993, 0.3335, 0.5122], ["Si", 0.1656, 0.6663, 0.475], ["Si", 0.3341, 0.0011, 0.476], ["Si", 0.167, 0.1677, 0.4763], ["Si", 0.3336, 0.5002, 0.4755], ["Si", 0.5012, 0.8345, 0.4756], ["Si", 0.4999, 0.3327, 0.4762], ["Si", 0.667, 0.667, 0.4759], ["Si", 0.832, 0.9983, 0.4767], ["Si", 0.6671, 0.1672, 0.4751], ["Si", 0.8335, 0.5009, 0.4766], ["Si", 0.0003, 0.8334, 0.4754], ["Si", 0.9998, 0.3334, 0.476], ["C", 0.1667, 0.5, 0.464], ["C", 0.3333, 0.8333, 0.464], ["C", 0.1667, 1.0, 0.464], ["C", 0.3333, 0.3333, 0.464], ["C", 0.5, 0.6667, 0.464], ["C", 0.5, 0.1667, 0.464], ["C", 0.6667, 0.5, 0.464], ["C", 0.8333, 0.8333, 0.464], ["C", 0.6667, 1.0, 0.464], ["C", 0.8333, 0.3333, 0.464], ["C", 0.0, 0.6667, 0.464], ["C", 0.0, 0.1667, 0.464], ["Si", 0.1667, 0.5, 0.4278], ["Si", 0.3333, 0.8333, 0.4278], ["Si", 0.1667, 1.0, 0.4278], ["Si", 0.3333, 0.3333, 0.4278], ["Si", 0.5, 0.6667, 0.4278], ["Si", 0.5, 0.1667, 0.4278], ["Si", 0.6667, 0.5, 0.4278], ["Si", 0.8333, 0.8333, 0.4278], ["Si", 0.6667, 1.0, 0.4278], ["Si", 0.8333, 0.3333, 0.4278], ["Si", 0.0, 0.6667, 0.4278], ["Si", 0.0, 0.1667, 0.4278], ["C", 0.1667, 0.6667, 0.4158], ["C", 0.3333, 0.0, 0.4158], ["C", 0.1667, 0.1667, 0.4158], ["C", 0.3333, 0.5, 0.4158], ["C", 0.5, 0.8333, 0.4158], ["C", 0.5, 0.3333, 0.4158], ["C", 0.6667, 0.6667, 0.4158], ["C", 0.8333, 0.0, 0.4158], ["C", 0.6667, 0.1667, 0.4158], ["C", 0.8333, 0.5, 0.4158], ["C", 0.0, 0.8333, 0.4158], ["C", 0.0, 0.3333, 0.4158], ["Si", 0.1667, 0.6667, 0.3797], ["Si", 0.3333, 0.0, 0.3797], ["Si", 0.1667, 0.1667, 0.3797], ["Si", 0.3333, 0.5, 0.3797], ["Si", 0.5, 0.8333, 0.3797], ["Si", 0.5, 0.3333, 0.3797], ["Si", 0.6667, 0.6667, 0.3797], ["Si", 0.8333, 0.0, 0.3797], ["Si", 0.6667, 0.1667, 0.3797], ["Si", 0.8333, 0.5, 0.3797], ["Si", 0.0, 0.8333, 0.3797], ["Si", 0.0, 0.3333, 0.3797], ["C", 1.0, 0.5, 0.3677], ["C", 0.1667, 0.8333, 0.3677], ["C", 0.0, 0.0, 0.3677], ["C", 0.1667, 0.3333, 0.3677], ["C", 0.3333, 0.6667, 0.3677], ["C", 0.3333, 0.1667, 0.3677], ["C", 0.5, 0.5, 0.3677], ["C", 0.6667, 0.8333, 0.3677], ["C", 0.5, 1.0, 0.3677], ["C", 0.6667, 0.3333, 0.3677], ["C", 0.8333, 0.6667, 0.3677], ["C", 0.8333, 0.1667, 0.3677], ["Si", 1.0, 0.5, 0.3315], ["Si", 0.1667, 0.8333, 0.3315], ["Si", 0.0, 0.0, 0.3315], ["Si", 0.1667, 0.3333, 0.3315], ["Si", 0.3333, 0.6667, 0.3315], ["Si", 0.3333, 0.1667, 0.3315], ["Si", 0.5, 0.5, 0.3315], ["Si", 0.6667, 0.8333, 0.3315], ["Si", 0.5, 1.0, 0.3315], ["Si", 0.6667, 0.3333, 0.3315], ["Si", 0.8333, 0.6667, 0.3315], ["Si", 0.8333, 0.1667, 0.3315], ["C", 0.1667, 0.6667, 0.3194], ["C", 0.3333, 0.0, 0.3194], ["C", 0.1667, 0.1667, 0.3194], ["C", 0.3333, 0.5, 0.3194], ["C", 0.5, 0.8333, 0.3194], ["C", 0.5, 0.3333, 0.3194], ["C", 0.6667, 0.6667, 0.3194], ["C", 0.8333, 0.0, 0.3194], ["C", 0.6667, 0.1667, 0.3194], ["C", 0.8333, 0.5, 0.3194], ["C", 0.0, 0.8333, 0.3194], ["C", 0.0, 0.3333, 0.3194], ["H", 0.1667, 0.6667, 0.299], ["H", 0.3333, 0.0, 0.299], ["H", 0.1667, 0.1667, 0.299], ["H", 0.3333, 0.5, 0.299], ["H", 0.5, 0.8333, 0.299], ["H", 0.5, 0.3333, 0.299], ["H", 0.6667, 0.6667, 0.299], ["H", 0.8333, 0.0, 0.299], ["H", 0.6667, 0.1667, 0.299], ["H", 0.8333, 0.5, 0.299], ["H", 0.0, 0.8333, 0.299], ["H", 0.0, 0.3333, 0.299], ["Si", 0.9991, 0.5031, 0.0002], ["Si", 0.1617, 0.83, 0.9994], ["Si", 0.0017, 0.0047, 0.9989], ["Si", 0.1657, 0.3346, 0.0003], ["Si", 0.3383, 0.67, 0.9992], ["Si", 0.3244, 0.167, 0.9975], ["Si", 0.4964, 0.496, 0.9998], ["Si", 0.6623, 0.8317, 0.9993], ["Si", 0.5015, 0.0065, 0.001], ["Si", 0.6662, 0.332, 0.0012], ["Si", 0.8356, 0.6676, 0.0002], ["Si", 0.8297, 0.1669, 0.0017], ["C", 0.1691, 0.6672, 0.0114], ["C", 0.3295, 0.0001, 0.0101], ["C", 0.1643, 0.1682, 0.0126], ["C", 0.3337, 0.5023, 0.0119], ["C", 0.5003, 0.8372, 0.0118], ["C", 0.4971, 0.3301, 0.0111], ["C", 0.6658, 0.6658, 0.0107], ["C", 0.831, 0.9985, 0.0109], ["C", 0.6657, 0.168, 0.014], ["C", 0.8318, 0.5001, 0.0124], ["C", 0.9993, 0.8359, 0.0118], ["C", 0.9979, 0.3353, 0.0116], ["Si", 0.1675, 0.6668, 0.048], ["Si", 0.3321, 0.0001, 0.0475], ["Si", 0.1665, 0.1667, 0.0481], ["Si", 0.3334, 0.5004, 0.0481], ["Si", 0.5, 0.834, 0.0482], ["Si", 0.4989, 0.3324, 0.0478], ["Si", 0.6666, 0.6665, 0.0478], ["Si", 0.833, 0.9994, 0.0479], ["Si", 0.6665, 0.1669, 0.0492], ["Si", 0.833, 0.4999, 0.0484], ["Si", 0.0002, 0.8343, 0.048], ["Si", 0.9997, 0.3339, 0.0482], ["C", 0.1667, 0.5, 0.0601], ["C", 0.3333, 0.8333, 0.0601], ["C", 0.1667, 1.0, 0.0601], ["C", 0.3333, 0.3333, 0.0601], ["C", 0.5, 0.6667, 0.0601], ["C", 0.5, 0.1667, 0.0601], ["C", 0.6667, 0.5, 0.0601], ["C", 0.8333, 0.8333, 0.0601], ["C", 0.6667, 1.0, 0.0601], ["C", 0.8333, 0.3333, 0.0601], ["C", 0.0, 0.6667, 0.0601], ["C", 0.0, 0.1667, 0.0601], ["Si", 0.1667, 0.5, 0.0963], ["Si", 0.3333, 0.8333, 0.0963], ["Si", 0.1667, 1.0, 0.0963], ["Si", 0.3333, 0.3333, 0.0963], ["Si", 0.5, 0.6667, 0.0963], ["Si", 0.5, 0.1667, 0.0963], ["Si", 0.6667, 0.5, 0.0963], ["Si", 0.8333, 0.8333, 0.0963], ["Si", 0.6667, 1.0, 0.0963], ["Si", 0.8333, 0.3333, 0.0963], ["Si", 0.0, 0.6667, 0.0963], ["Si", 0.0, 0.1667, 0.0963], ["C", 0.1667, 0.6667, 0.1084], ["C", 0.3333, 0.0, 0.1084], ["C", 0.1667, 0.1667, 0.1084], ["C", 0.3333, 0.5, 0.1084], ["C", 0.5, 0.8333, 0.1084], ["C", 0.5, 0.3333, 0.1084], ["C", 0.6667, 0.6667, 0.1084], ["C", 0.8333, 0.0, 0.1084], ["C", 0.6667, 0.1667, 0.1084], ["C", 0.8333, 0.5, 0.1084], ["C", 0.0, 0.8333, 0.1084], ["C", 0.0, 0.3333, 0.1084], ["Si", 0.1667, 0.6667, 0.1445], ["Si", 0.3333, 0.0, 0.1445], ["Si", 0.1667, 0.1667, 0.1445], ["Si", 0.3333, 0.5, 0.1445], ["Si", 0.5, 0.8333, 0.1445], ["Si", 0.5, 0.3333, 0.1445], ["Si", 0.6667, 0.6667, 0.1445], ["Si", 0.8333, 0.0, 0.1445], ["Si", 0.6667, 0.1667, 0.1445], ["Si", 0.8333, 0.5, 0.1445], ["Si", 0.0, 0.8333, 0.1445], ["Si", 0.0, 0.3333, 0.1445], ["C", 1.0, 0.5, 0.1564], ["C", 0.1667, 0.8333, 0.1564], ["C", 0.0, 0.0, 0.1564], ["C", 0.1667, 0.3333, 0.1564], ["C", 0.3333, 0.6667, 0.1564], ["C", 0.3333, 0.1667, 0.1564], ["C", 0.5, 0.5, 0.1564], ["C", 0.6667, 0.8333, 0.1564], ["C", 0.5, 1.0, 0.1564], ["C", 0.6667, 0.3333, 0.1564], ["C", 0.8333, 0.6667, 0.1564], ["C", 0.8333, 0.1667, 0.1564], ["Si", 1.0, 0.5, 0.1926], ["Si", 0.1667, 0.8333, 0.1926], ["Si", 0.0, 0.0, 0.1926], ["Si", 0.1667, 0.3333, 0.1926], ["Si", 0.3333, 0.6667, 0.1926], ["Si", 0.3333, 0.1667, 0.1926], ["Si", 0.5, 0.5, 0.1926], ["Si", 0.6667, 0.8333, 0.1926], ["Si", 0.5, 1.0, 0.1926], ["Si", 0.6667, 0.3333, 0.1926], ["Si", 0.8333, 0.6667, 0.1926], ["Si", 0.8333, 0.1667, 0.1926], ["C", 0.1667, 0.6667, 0.2047], ["C", 0.3333, 0.0, 0.2047], ["C", 0.1667, 0.1667, 0.2047], ["C", 0.3333, 0.5, 0.2047], ["C", 0.5, 0.8333, 0.2047], ["C", 0.5, 0.3333, 0.2047], ["C", 0.6667, 0.6667, 0.2047], ["C", 0.8333, 0.0, 0.2047], ["C", 0.6667, 0.1667, 0.2047], ["C", 0.8333, 0.5, 0.2047], ["C", 0.0, 0.8333, 0.2047], ["C", 0.0, 0.3333, 0.2047], ["H", 0.1667, 0.6667, 0.2252], ["H", 0.3333, 0.0, 0.2252], ["H", 0.1667, 0.1667, 0.2252], ["H", 0.3333, 0.5, 0.2252], ["H", 0.5, 0.8333, 0.2252], ["H", 0.5, 0.3333, 0.2252], ["H", 0.6667, 0.6667, 0.2252], ["H", 0.8333, 0.0, 0.2252], ["H", 0.6667, 0.1667, 0.2252], ["H", 0.8333, 0.5, 0.2252], ["H", 0.0, 0.8333, 0.2252], ["H", 0.0, 0.3333, 0.2252], ["P", 0.5459, 0.6259, 0.5751], ["O", 0.035, 0.832, 0.5907], ["O", 0.6679, 0.1174, 0.8773], ["O", 0.1154, 0.4258, 0.6075], ["P", 0.4877, 0.4801, 0.9388], ["O", 0.1785, 0.2338, 0.5993], ["O", 0.4126, 0.084, 0.6662], ["P", 0.0868, 0.3731, 0.8686], ["P", 0.8888, 0.1756, 0.6536], ["O", 0.221, 0.9242, 0.8], ["O", 0.2985, 0.1687, 0.9672], ["O", 0.4704, 0.5646, 0.643], ["O", 0.1793, 0.3771, 0.5549], ["O", 0.9533, 0.1313, 0.6741], ["O", 0.5038, 0.6357, 0.9328], ["O", 0.9839, 0.3445, 0.7523], ["Ta", 0.1993, 0.5391, 0.5749], ["O", 0.9847, 0.1944, 0.9296], ["O", 0.3258, 0.2036, 0.86], ["O", 0.5301, 0.0414, 0.9695], ["O", 0.9909, 0.658, 0.9281], ["O", 0.7275, 0.0759, 0.648], ["O", 0.669, 0.3017, 0.5551], ["O", 0.5633, 0.9938, 0.6863], ["O", 0.5484, 0.9545, 0.8026], ["O", 0.5879, 0.2897, 0.8663], ["P", 0.0401, 0.3442, 0.7275], ["O", 0.8031, 0.1659, 0.9703], ["Ta", 0.2599, 0.2814, 0.8879], ["O", 0.3206, 0.4501, 0.6847], ["O", 0.825, 0.9387, 0.7148], ["O", 0.6492, 0.6309, 0.5935], ["O", 0.1616, 0.3331, 0.9696], ["Ta", 0.3218, 0.1649, 0.5938], ["P", 0.5972, 0.9275, 0.662], ["O", 0.186, 0.0987, 0.6765], ["P", 0.9677, 0.4486, 0.6802], ["O", 0.6855, 0.8595, 0.6722], ["Ta", 0.1398, 0.183, 0.9454], ["O", 0.5114, 0.8712, 0.9318], ["O", 0.3188, 0.6849, 0.5513], ["P", 0.478, 0.3452, 0.8557], ["O", 0.536, 0.0303, 0.5544], ["P", 0.1769, 0.8293, 0.5827], ["O", 0.6645, 0.6624, 0.7018], ["O", 0.9153, 0.8603, 0.6822], ["O", 0.1937, 0.4879, 0.721], ["P", 0.3157, 0.0926, 0.7321], ["O", 0.2544, 0.1751, 0.7842], ["O", 0.4601, 0.0364, 0.844], ["P", 0.605, 0.1624, 0.8565], ["P", 0.6716, 0.1664, 0.5679], ["P", 0.3121, 0.1439, 0.6587], ["O", 0.0979, 0.2292, 0.8649], ["P", 0.6715, 0.1721, 0.9582], ["O", 0.6798, 0.1998, 0.8289], ["P", 0.5037, 0.7599, 0.9487], ["O", 0.0958, 0.4578, 0.8464], ["O", 0.0295, 0.5113, 0.5551], ["O", 0.0101, 0.0223, 0.9679], ["O", 0.4644, 0.4286, 0.8793], ["O", 0.6731, 0.1629, 0.5954], ["P", 0.3721, 0.4378, 0.6572], ["O", 0.3383, 0.0345, 0.7572], ["P", 0.1237, 0.3, 0.6186], ["P", 0.2985, 0.0665, 0.7879], ["O", 0.2645, 0.1012, 0.6316], ["O", 0.4835, 0.4838, 0.969], ["Ta", 0.0279, 0.0394, 0.703], ["O", 0.6867, 0.1731, 0.93], ["O", 0.4691, 0.1469, 0.7991], ["O", 0.94, 0.352, 0.7044], ["O", 0.605, 0.7677, 0.5562], ["O", 0.1712, 0.8295, 0.5533], ["O", 0.2126, 0.4379, 0.8895], ["O", 0.3698, 0.2436, 0.7254], ["O", 0.9078, 0.5424, 0.6777], ["O", 0.413, 0.3152, 0.6605], ["O", 0.211, 0.3429, 0.6439], ["O", 0.366, 0.6847, 0.9676], ["O", 0.4906, 0.3013, 0.6007], ["O", 0.9131, 0.3314, 0.6568], ["O", 0.8088, 0.1696, 0.5547], ["O", 0.6392, 0.8161, 0.9679], ["O", 0.5224, 0.4122, 0.8308], ["O", 0.3312, 0.3717, 0.9293], ["O", 0.9663, 0.183, 0.6271], ["P", 0.923, 0.8583, 0.5739], ["O", 0.1798, 0.1282, 0.9125], ["O", 0.0235, 0.9859, 0.5548], ["P", 0.9938, 0.6623, 0.9556], ["O", 0.8432, 0.9049, 0.5897], ["O", 0.1318, 0.7998, 0.9682], ["O", 0.3051, 0.9681, 0.5921], ["O", 0.4831, 0.8532, 0.6435], ["O", 0.9959, 0.5271, 0.9689], ["P", 0.5077, 0.1038, 0.6923], ["P", 0.7613, 0.8106, 0.6944], ["O", 0.3272, 0.1698, 0.5565], ["O", 0.9427, 0.3144, 0.8846], ["O", 0.604, 0.4621, 0.9285], ["P", 0.533, 0.0676, 0.8147], ["O", 0.1453, 0.9981, 0.7246], ["O", 0.386, 0.0209, 0.7124], ["O", 0.818, 0.9898, 0.8948], ["O", 0.0638, 0.218, 0.719], ["O", 0.8589, 0.6637, 0.9689], ["O", 0.6244, 0.2511, 0.6955], ["O", 0.5022, 0.5006, 0.5542], ["O", 0.3955, 0.588, 0.5864], ["P", 0.27, 0.5601, 0.6953], ["O", 0.1754, 0.6971, 0.5929], ["Ta", 0.8266, 0.1464, 0.9049], ["O", 0.1395, 0.5255, 0.6759], ["O", 0.6741, 0.3098, 0.9693], ["O", 0.8522, 0.7199, 0.5556], ["O", 0.3809, 0.7103, 0.696]]}, "structure_after_r2scan": {"lattice_angstrom": [[9.228, 5.328, 0.0], [-9.228, 5.328, 0.0], [0.0, 0.0, 52.285]], "sites_fractional": [["Si", 0.0032, 0.5002, 0.5247], ["Si", 0.1685, 0.8314, 0.5222], ["Si", 0.0033, 0.9989, 0.524], ["Si", 0.1687, 0.339, 0.5246], ["Si", 0.3316, 0.6696, 0.5214], ["Si", 0.3324, 0.1666, 0.5261], ["Si", 0.5005, 0.4987, 0.5234], ["Si", 0.6535, 0.8188, 0.5261], ["Si", 0.5054, 0.0038, 0.5232], ["Si", 0.6671, 0.3298, 0.5242], ["Si", 0.8373, 0.6751, 0.5246], ["Si", 0.8311, 0.1658, 0.5237], ["C", 0.1637, 0.6652, 0.5104], ["C", 0.3354, 0.0016, 0.5129], ["C", 0.1672, 0.1692, 0.5134], ["C", 0.3353, 0.5018, 0.5115], ["C", 0.501, 0.8354, 0.5118], ["C", 0.4998, 0.3309, 0.513], ["C", 0.6677, 0.6651, 0.512], ["C", 0.8293, 0.9936, 0.5149], ["C", 0.6687, 0.1679, 0.5104], ["C", 0.8343, 0.5028, 0.5145], ["C", 0.003, 0.8347, 0.5113], ["C", 0.999, 0.3316, 0.5123], ["Si", 0.1655, 0.6659, 0.4752], ["Si", 0.334, 0.0007, 0.4762], ["Si", 0.1669, 0.1674, 0.4765], ["Si", 0.3334, 0.4999, 0.4757], ["Si", 0.5009, 0.8341, 0.4758], ["Si", 0.4997, 0.3323, 0.4764], ["Si", 0.667, 0.6667, 0.476], ["Si", 0.8318, 0.9981, 0.4768], ["Si", 0.667, 0.167, 0.4753], ["Si", 0.8335, 0.5007, 0.4767], ["Si", 0.0002, 0.8332, 0.4756], ["Si", 0.9998, 0.333, 0.4762], ["C", 0.1667, 0.5, 0.464], ["C", 0.3333, 0.8333, 0.464], ["C", 0.1667, 1.0, 0.464], ["C", 0.3333, 0.3333, 0.464], ["C", 0.5, 0.6667, 0.464], ["C", 0.5, 0.1667, 0.464], ["C", 0.6667, 0.5, 0.464], ["C", 0.8333, 0.8333, 0.464], ["C", 0.6667, 1.0, 0.464], ["C", 0.8333, 0.3333, 0.464], ["C", 0.0, 0.6667, 0.464], ["C", 0.0, 0.1667, 0.464], ["Si", 0.1667, 0.5, 0.4278], ["Si", 0.3333, 0.8333, 0.4278], ["Si", 0.1667, 1.0, 0.4278], ["Si", 0.3333, 0.3333, 0.4278], ["Si", 0.5, 0.6667, 0.4278], ["Si", 0.5, 0.1667, 0.4278], ["Si", 0.6667, 0.5, 0.4278], ["Si", 0.8333, 0.8333, 0.4278], ["Si", 0.6667, 1.0, 0.4278], ["Si", 0.8333, 0.3333, 0.4278], ["Si", 0.0, 0.6667, 0.4278], ["Si", 0.0, 0.1667, 0.4278], ["C", 0.1667, 0.6667, 0.4158], ["C", 0.3333, 0.0, 0.4158], ["C", 0.1667, 0.1667, 0.4158], ["C", 0.3333, 0.5, 0.4158], ["C", 0.5, 0.8333, 0.4158], ["C", 0.5, 0.3333, 0.4158], ["C", 0.6667, 0.6667, 0.4158], ["C", 0.8333, 0.0, 0.4158], ["C", 0.6667, 0.1667, 0.4158], ["C", 0.8333, 0.5, 0.4158], ["C", 0.0, 0.8333, 0.4158], ["C", 0.0, 0.3333, 0.4158], ["Si", 0.1667, 0.6667, 0.3797], ["Si", 0.3333, 0.0, 0.3797], ["Si", 0.1667, 0.1667, 0.3797], ["Si", 0.3333, 0.5, 0.3797], ["Si", 0.5, 0.8333, 0.3797], ["Si", 0.5, 0.3333, 0.3797], ["Si", 0.6667, 0.6667, 0.3797], ["Si", 0.8333, 0.0, 0.3797], ["Si", 0.6667, 0.1667, 0.3797], ["Si", 0.8333, 0.5, 0.3797], ["Si", 0.0, 0.8333, 0.3797], ["Si", 0.0, 0.3333, 0.3797], ["C", 1.0, 0.5, 0.3677], ["C", 0.1667, 0.8333, 0.3677], ["C", 0.0, 0.0, 0.3677], ["C", 0.1667, 0.3333, 0.3677], ["C", 0.3333, 0.6667, 0.3677], ["C", 0.3333, 0.1667, 0.3677], ["C", 0.5, 0.5, 0.3677], ["C", 0.6667, 0.8333, 0.3677], ["C", 0.5, 1.0, 0.3677], ["C", 0.6667, 0.3333, 0.3677], ["C", 0.8333, 0.6667, 0.3677], ["C", 0.8333, 0.1667, 0.3677], ["Si", 1.0, 0.5, 0.3315], ["Si", 0.1667, 0.8333, 0.3315], ["Si", 0.0, 0.0, 0.3315], ["Si", 0.1667, 0.3333, 0.3315], ["Si", 0.3333, 0.6667, 0.3315], ["Si", 0.3333, 0.1667, 0.3315], ["Si", 0.5, 0.5, 0.3315], ["Si", 0.6667, 0.8333, 0.3315], ["Si", 0.5, 1.0, 0.3315], ["Si", 0.6667, 0.3333, 0.3315], ["Si", 0.8333, 0.6667, 0.3315], ["Si", 0.8333, 0.1667, 0.3315], ["C", 0.1667, 0.6667, 0.3194], ["C", 0.3333, 0.0, 0.3194], ["C", 0.1667, 0.1667, 0.3194], ["C", 0.3333, 0.5, 0.3194], ["C", 0.5, 0.8333, 0.3194], ["C", 0.5, 0.3333, 0.3194], ["C", 0.6667, 0.6667, 0.3194], ["C", 0.8333, 0.0, 0.3194], ["C", 0.6667, 0.1667, 0.3194], ["C", 0.8333, 0.5, 0.3194], ["C", 0.0, 0.8333, 0.3194], ["C", 0.0, 0.3333, 0.3194], ["H", 0.1667, 0.6667, 0.299], ["H", 0.3333, 0.0, 0.299], ["H", 0.1667, 0.1667, 0.299], ["H", 0.3333, 0.5, 0.299], ["H", 0.5, 0.8333, 0.299], ["H", 0.5, 0.3333, 0.299], ["H", 0.6667, 0.6667, 0.299], ["H", 0.8333, 0.0, 0.299], ["H", 0.6667, 0.1667, 0.299], ["H", 0.8333, 0.5, 0.299], ["H", 0.0, 0.8333, 0.299], ["H", 0.0, 0.3333, 0.299], ["Si", 0.9998, 0.5025, 0.0002], ["Si", 0.1627, 0.8297, 0.9997], ["Si", 0.0023, 0.0035, 0.9992], ["Si", 0.166, 0.3332, 0.0001], ["Si", 0.3384, 0.6691, 0.9994], ["Si", 0.325, 0.1656, 0.9978], ["Si", 0.4967, 0.4952, 1.0], ["Si", 0.6627, 0.8305, 0.9995], ["Si", 0.5018, 0.0052, 0.0012], ["Si", 0.6666, 0.331, 0.0012], ["Si", 0.8363, 0.667, 0.0001], ["Si", 0.8303, 0.1659, 0.0018], ["C", 0.1696, 0.6665, 0.0116], ["C", 0.3304, 0.9991, 0.0104], ["C", 0.1648, 0.1676, 0.0128], ["C", 0.3337, 0.5014, 0.0119], ["C", 0.5007, 0.8364, 0.012], ["C", 0.498, 0.3297, 0.0112], ["C", 0.6664, 0.6649, 0.0108], ["C", 0.8313, 0.9976, 0.0111], ["C", 0.6662, 0.1672, 0.0142], ["C", 0.8321, 0.4993, 0.0124], ["C", 0.9998, 0.8351, 0.012], ["C", 0.9985, 0.3346, 0.0115], ["Si", 0.1677, 0.6665, 0.0478], ["Si", 0.3321, 0.9997, 0.0474], ["Si", 0.1665, 0.1667, 0.0481], ["Si", 0.3331, 0.5001, 0.0479], ["Si", 0.5, 0.8339, 0.0481], ["Si", 0.499, 0.3321, 0.0477], ["Si", 0.6669, 0.6663, 0.0476], ["Si", 0.833, 0.9991, 0.0478], ["Si", 0.6664, 0.1668, 0.0491], ["Si", 0.8329, 0.4996, 0.0482], ["Si", 0.0002, 0.8342, 0.0479], ["Si", 0.9999, 0.3339, 0.048], ["C", 0.1667, 0.5, 0.0601], ["C", 0.3333, 0.8333, 0.0601], ["C", 0.1667, 1.0, 0.0601], ["C", 0.3333, 0.3333, 0.0601], ["C", 0.5, 0.6667, 0.0601], ["C", 0.5, 0.1667, 0.0601], ["C", 0.6667, 0.5, 0.0601], ["C", 0.8333, 0.8333, 0.0601], ["C", 0.6667, 1.0, 0.0601], ["C", 0.8333, 0.3333, 0.0601], ["C", 0.0, 0.6667, 0.0601], ["C", 0.0, 0.1667, 0.0601], ["Si", 0.1667, 0.5, 0.0963], ["Si", 0.3333, 0.8333, 0.0963], ["Si", 0.1667, 1.0, 0.0963], ["Si", 0.3333, 0.3333, 0.0963], ["Si", 0.5, 0.6667, 0.0963], ["Si", 0.5, 0.1667, 0.0963], ["Si", 0.6667, 0.5, 0.0963], ["Si", 0.8333, 0.8333, 0.0963], ["Si", 0.6667, 1.0, 0.0963], ["Si", 0.8333, 0.3333, 0.0963], ["Si", 0.0, 0.6667, 0.0963], ["Si", 0.0, 0.1667, 0.0963], ["C", 0.1667, 0.6667, 0.1084], ["C", 0.3333, 0.0, 0.1084], ["C", 0.1667, 0.1667, 0.1084], ["C", 0.3333, 0.5, 0.1084], ["C", 0.5, 0.8333, 0.1084], ["C", 0.5, 0.3333, 0.1084], ["C", 0.6667, 0.6667, 0.1084], ["C", 0.8333, 0.0, 0.1084], ["C", 0.6667, 0.1667, 0.1084], ["C", 0.8333, 0.5, 0.1084], ["C", 0.0, 0.8333, 0.1084], ["C", 0.0, 0.3333, 0.1084], ["Si", 0.1667, 0.6667, 0.1445], ["Si", 0.3333, 0.0, 0.1445], ["Si", 0.1667, 0.1667, 0.1445], ["Si", 0.3333, 0.5, 0.1445], ["Si", 0.5, 0.8333, 0.1445], ["Si", 0.5, 0.3333, 0.1445], ["Si", 0.6667, 0.6667, 0.1445], ["Si", 0.8333, 0.0, 0.1445], ["Si", 0.6667, 0.1667, 0.1445], ["Si", 0.8333, 0.5, 0.1445], ["Si", 0.0, 0.8333, 0.1445], ["Si", 0.0, 0.3333, 0.1445], ["C", 1.0, 0.5, 0.1564], ["C", 0.1667, 0.8333, 0.1564], ["C", 0.0, 0.0, 0.1564], ["C", 0.1667, 0.3333, 0.1564], ["C", 0.3333, 0.6667, 0.1564], ["C", 0.3333, 0.1667, 0.1564], ["C", 0.5, 0.5, 0.1564], ["C", 0.6667, 0.8333, 0.1564], ["C", 0.5, 1.0, 0.1564], ["C", 0.6667, 0.3333, 0.1564], ["C", 0.8333, 0.6667, 0.1564], ["C", 0.8333, 0.1667, 0.1564], ["Si", 1.0, 0.5, 0.1926], ["Si", 0.1667, 0.8333, 0.1926], ["Si", 0.0, 0.0, 0.1926], ["Si", 0.1667, 0.3333, 0.1926], ["Si", 0.3333, 0.6667, 0.1926], ["Si", 0.3333, 0.1667, 0.1926], ["Si", 0.5, 0.5, 0.1926], ["Si", 0.6667, 0.8333, 0.1926], ["Si", 0.5, 1.0, 0.1926], ["Si", 0.6667, 0.3333, 0.1926], ["Si", 0.8333, 0.6667, 0.1926], ["Si", 0.8333, 0.1667, 0.1926], ["C", 0.1667, 0.6667, 0.2047], ["C", 0.3333, 0.0, 0.2047], ["C", 0.1667, 0.1667, 0.2047], ["C", 0.3333, 0.5, 0.2047], ["C", 0.5, 0.8333, 0.2047], ["C", 0.5, 0.3333, 0.2047], ["C", 0.6667, 0.6667, 0.2047], ["C", 0.8333, 0.0, 0.2047], ["C", 0.6667, 0.1667, 0.2047], ["C", 0.8333, 0.5, 0.2047], ["C", 0.0, 0.8333, 0.2047], ["C", 0.0, 0.3333, 0.2047], ["H", 0.1667, 0.6667, 0.2252], ["H", 0.3333, 0.0, 0.2252], ["H", 0.1667, 0.1667, 0.2252], ["H", 0.3333, 0.5, 0.2252], ["H", 0.5, 0.8333, 0.2252], ["H", 0.5, 0.3333, 0.2252], ["H", 0.6667, 0.6667, 0.2252], ["H", 0.8333, 0.0, 0.2252], ["H", 0.6667, 0.1667, 0.2252], ["H", 0.8333, 0.5, 0.2252], ["H", 0.0, 0.8333, 0.2252], ["H", 0.0, 0.3333, 0.2252], ["P", 0.5464, 0.6241, 0.5755], ["O", 0.0367, 0.8302, 0.591], ["O", 0.653, 0.0688, 0.8787], ["O", 0.1248, 0.4199, 0.6089], ["P", 0.488, 0.4769, 0.9392], ["O", 0.1761, 0.2188, 0.6021], ["O", 0.4175, 0.0598, 0.6671], ["P", 0.0819, 0.3478, 0.868], ["P", 0.9013, 0.1663, 0.6586], ["O", 0.1985, 0.8951, 0.7989], ["O", 0.299, 0.1644, 0.9676], ["O", 0.4859, 0.5513, 0.6486], ["O", 0.1792, 0.3708, 0.5556], ["O", 0.9673, 0.1135, 0.6773], ["O", 0.5004, 0.6307, 0.933], ["O", 0.0036, 0.2997, 0.76], ["Ta", 0.1979, 0.5323, 0.5756], ["O", 0.9808, 0.1826, 0.9304], ["O", 0.331, 0.1898, 0.8595], ["O", 0.5303, 0.0395, 0.9697], ["O", 0.9979, 0.6622, 0.9281], ["O", 0.7404, 0.0668, 0.6526], ["O", 0.6671, 0.2991, 0.5554], ["O", 0.5513, 0.9489, 0.6865], ["O", 0.5195, 0.9129, 0.8042], ["O", 0.5817, 0.2493, 0.8698], ["P", 0.0541, 0.3026, 0.7346], ["O", 0.8024, 0.1629, 0.9705], ["Ta", 0.2648, 0.2693, 0.8876], ["O", 0.3245, 0.4129, 0.6885], ["O", 0.8331, 0.895, 0.7161], ["O", 0.6482, 0.628, 0.5941], ["O", 0.1613, 0.3297, 0.9695], ["Ta", 0.3212, 0.156, 0.5947], ["P", 0.6104, 0.9049, 0.6625], ["O", 0.1924, 0.0735, 0.6775], ["P", 0.9818, 0.4269, 0.6899], ["O", 0.6991, 0.8408, 0.6735], ["Ta", 0.1398, 0.1785, 0.9454], ["O", 0.5145, 0.8694, 0.9318], ["O", 0.317, 0.6776, 0.5519], ["P", 0.489, 0.323, 0.8577], ["O", 0.5359, 0.0274, 0.5546], ["P", 0.176, 0.8231, 0.5829], ["O", 0.6757, 0.6262, 0.6988], ["O", 0.927, 0.8354, 0.6813], ["O", 0.2117, 0.4404, 0.7279], ["P", 0.3197, 0.0611, 0.7328], ["O", 0.2537, 0.1537, 0.7825], ["O", 0.4425, 0.9973, 0.8467], ["P", 0.591, 0.1201, 0.8586], ["P", 0.6703, 0.1638, 0.568], ["P", 0.318, 0.121, 0.6596], ["O", 0.112, 0.2185, 0.8622], ["P", 0.6717, 0.1696, 0.9583], ["O", 0.6625, 0.1556, 0.8309], ["P", 0.5041, 0.7572, 0.9488], ["O", 0.0883, 0.4425, 0.8476], ["O", 0.0287, 0.5047, 0.5555], ["O", 0.0112, 0.0185, 0.9682], ["O", 0.4739, 0.4064, 0.8812], ["O", 0.6691, 0.1598, 0.5956], ["P", 0.3822, 0.4186, 0.6607], ["O", 0.3486, 0.0131, 0.7582], ["P", 0.131, 0.2953, 0.6212], ["P", 0.2876, 0.0402, 0.7886], ["O", 0.2715, 0.0826, 0.6322], ["O", 0.4807, 0.4821, 0.9694], ["Ta", 0.0353, 0.0062, 0.7047], ["O", 0.6877, 0.1687, 0.9302], ["O", 0.4503, 0.1142, 0.8027], ["O", 0.9544, 0.3212, 0.7126], ["O", 0.6054, 0.7661, 0.5565], ["O", 0.167, 0.8211, 0.5535], ["O", 0.2018, 0.4125, 0.8903], ["O", 0.367, 0.2082, 0.7241], ["O", 0.9246, 0.5235, 0.6898], ["O", 0.4186, 0.292, 0.6615], ["O", 0.2236, 0.3382, 0.6457], ["O", 0.3671, 0.6852, 0.9678], ["O", 0.4873, 0.2963, 0.6019], ["O", 0.9245, 0.3187, 0.6649], ["O", 0.8083, 0.1685, 0.5551], ["O", 0.6388, 0.8124, 0.9681], ["O", 0.5525, 0.396, 0.8339], ["O", 0.3335, 0.3658, 0.9296], ["O", 0.9743, 0.1855, 0.6311], ["P", 0.9224, 0.8551, 0.5744], ["O", 0.1829, 0.1214, 0.9129], ["O", 0.0201, 0.9836, 0.5553], ["P", 0.9974, 0.6636, 0.9556], ["O", 0.8441, 0.8997, 0.5911], ["O", 0.1343, 0.7999, 0.9686], ["O", 0.3079, 0.9603, 0.5918], ["O", 0.5088, 0.8359, 0.6419], ["O", 0.9978, 0.5275, 0.9689], ["P", 0.5105, 0.0694, 0.693], ["P", 0.773, 0.7775, 0.6937], ["O", 0.3251, 0.1648, 0.5572], ["O", 0.9337, 0.2711, 0.8831], ["O", 0.6084, 0.4622, 0.9302], ["P", 0.5108, 0.0276, 0.8171], ["O", 0.1493, 0.9579, 0.7254], ["O", 0.3909, 0.9889, 0.7133], ["O", 0.8119, 0.9573, 0.8998], ["O", 0.0665, 0.1732, 0.7239], ["O", 0.8622, 0.6646, 0.9689], ["O", 0.6346, 0.2122, 0.6966], ["O", 0.5045, 0.4992, 0.5546], ["O", 0.3956, 0.5838, 0.5869], ["P", 0.2852, 0.5236, 0.7027], ["O", 0.1708, 0.6894, 0.5934], ["Ta", 0.8169, 0.1169, 0.9058], ["O", 0.1528, 0.503, 0.6851], ["O", 0.6747, 0.3074, 0.9694], ["O", 0.8523, 0.7175, 0.556], ["O", 0.402, 0.6708, 0.7045]]}, "definitions": "The barrier for holes is the channel's valence edge less the insulator's, and that for electrons is the insulator's conduction edge less the channel's. By our own rule, the glass's valence edge passes over one filled level for every 20 anions, which in oxides usually puts it 0.2 to 0.7 eV under the highest, and with nitrogen can put it further. Its conduction edge passes over up to as many empty levels that are spread over fewer than ten atoms.", "run_times": ["r²SCAN and HSE06 on the channel's crystal (8 atoms): 8 s on 16 vCPUs (Intel Xeon).", "melt, quench and vibrations of the glass with PET-MAD, 6 runs (105 atoms): 1,913 to 1,965 s each on 4 vCPUs (AMD EPYC).", "r²SCAN relaxation of the glass in the DFT code, 6 runs (105 atoms): 298 to 914 s each on 16 vCPUs (AMD EPYC, Intel Xeon).", "levels of the glass in the DFT code, once with HSE06 and twice with dielectric-dependent PBE0, 6 runs (105 atoms): 235 to 437 s each on 16 vCPUs (AMD EPYC, Intel Xeon).", "melt and quench of the insulator on the channel with PET-MAD, 10 runs (285 atoms): 1,349 to 1,845 s each on 16 vCPUs (AMD EPYC).", "r²SCAN relaxation of the stack in the DFT code, 10 runs (381 atoms): 317 to 1,799 s each on 16 vCPUs (Intel Xeon)."]}